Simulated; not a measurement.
{"formula": "AgHg2BS4", "space_group": "Pmn2_1", "property": "doping limits", "method": {"name": "r²SCAN supercells of the charged native defects, at one k-point, corrected for their size, and set against HSE06's band edges", "program": "VASP 6.6.1, with our DFT code for the band edges and the permittivity, and pydefect 0.10.1 for the correction", "known_error": "Where two crystals' limits differed by 0.75 eV or more, the one with the lower value had reached the higher measured carrier density in 26 of 26 p-type pairs, mostly against three oxides, and 36 of 47 n-type ones, and in wide gaps the limits can be too hopeful by 0.7 eV or more."}, "notes": ["A limit is the Fermi level at which the first of these native defects costs nothing, and says nothing of whether a dopant dissolves or is shallow.", "The remaining notes are on the crystal's structure and ground state.", "r²SCAN puts Cu's and Ag's filled d levels too high, so such a compound's gap is typically 0.6 to 1.1 eV too narrow, and can close."], "caution": "Some of these results are doubtful; see the notes after them.", "structure": {"cell": {"a": 7.796, "b": 6.621, "c": 6.456}, "sites": [["Ag", "2a", 0, 0.148, 0], ["Hg", "4b", 0.2432, 0.2992, 0.4694], ["B", "2a", 0, 0.8108, 0.4944], ["S", "2a", 0, 0.0816, 0.6084], ["S", "2a", 0, 0.8099, 0.1947], ["S", "4b", 0.2088, 0.6784, 0.5848]], "relaxed_in": "r²SCAN", "starting_structure": "a calculated one from the Alexandria database"}, "values": {"host_band_gap_eV": 1.64, "p_type_limit_above_valence_band_eV": 0.56, "n_type_limit_below_conduction_band_eV": 0.49, "growth_for_these_limits": "the best for each doping"}, "ground_state": {"method": "r²SCAN", "program": "our DFT code", "energy_above_hull_meV_per_atom": 29, "magnetic_order": "none"}, "notes_on_the_results": {"notes": ["The limits are from vacancies of Ag, Hg, B and S; the vacancy of a whole BS₄ ion; interstitial Ag, Hg, B and S; the antisites S on Ag, S on Hg, S on B, Ag on S, Hg on S, Hg on Ag, B on S and Ag on Hg. Net charges are in brackets, with any spin. With its electrons paired, each is taken at its usual charges, or, if it has none, at growing charges of both signs, up to one that is too great for it, and beyond 4 only as far as its ions' full charges lead. Unpaired electrons are tried where one of those states has a level for them. A listed state needn't be the defect's stable one anywhere in the gap, and at a high charge may include carriers that the host traps beside it. No molecular ion was calculated as an interstitial. The supercell has 64 atoms, and its images lie 12.1 Å apart. There, at one mean-value k-point, away from Γ, VASP relaxed 132 defect structures with PBEsol, and then, with r²SCAN, each defect's best at each charge that it held. A relaxation stops, often at its first step in the second functional, once it is predicted to gain under 4 meV more in the first or 8 meV in the second, and that gain is counted. One that runs out of steps may have up to 50 meV left. The size correction (after Kumagai and Oba) uses a static permittivity of 14 to 23 by axis.", "Aligned by the mean electrostatic potential, HSE06's valence-band top lies 0.43 eV below r²SCAN's, and its conduction-band bottom 0.23 eV above r²SCAN's, whose gap is 0.98 eV with the supercell's settings. These values leave out spin–orbit coupling, which narrows the ground state's gap by 0.02 eV. The chemical potentials are bounded by the crystal's competing phases, calculated in our DFT code with r²SCAN at 0 K. Any lower form of its own formula is ignored. These energies put the crystal 29 meV per atom above its competing phases of other formulas, which is within the functional's error, so it is taken as level with them, which narrows the chemical potentials' range or fixes them.", "p-type limit: 0.56 eV, counted from the valence-band top into the gap. With the Fermi level there, Hg on Ag (+) costs nothing. This is with chemical potentials, counted from the elements at 0 K, of −0.11 eV for Ag, −0.30 eV for Hg, −1.01 eV for B and −0.18 eV for S, in equilibrium with solid HgS from the Materials Project, solid AgBS₂ (structure by analogy), solid BS₂ and solid Ag₃BS₃ (structure by analogy). The limit depends on how stable solid AgBS₂ and solid Ag₃BS₃ really are, for which only a predicted structure was used.", "In that growth, with the Fermi level at the valence-band top, the formation energies, in the order in which the donors would pin it, are −0.56 eV for Hg on Ag (+), −0.79 eV for the S vacancy (2+), −0.73 eV for Hg on S (2+), −0.97 eV for Ag on S (3+), −0.40 eV for interstitial Hg (2+), −0.49 eV for Ag on S (4+, spin 1/2), −0.34 eV for interstitial B (3+), −0.09 eV for interstitial Ag (+), −0.14 eV for the BS₄ vacancy (5+), 0.02 eV for Ag on S (+), 0.08 eV for interstitial Ag (2+, spin 1/2), 0.57 eV for B on S (3+), 0.70 eV for S on B (3+), 1.19 eV for S on B (2+, spin 1/2), 1.70 eV for B on S (2+, spin 1/2), 0.87 eV for Hg on S (+, spin 1/2), 1.76 eV for S on Hg (2+), 0.96 eV for S on Ag (+), 1.32 eV for interstitial Hg (+, spin 1/2), 1.44 eV for the S vacancy (+, spin 1/2), 1.52 eV for S on Hg (+, spin 1/2), 1.69 eV for S on B (+) and 2.47 eV for B on S (+). Where a defect costs more at a greater charge, by these energies it never takes that charge with the Fermi level in the gap. For interstitial B (2+) and a lower form of B on S (3+) there is only a rough estimate from PBEsol, by which each would pin the Fermi level later. Hg on Ag (+) has 4 S at 2.56 to 2.62 Å, where Ag had 4 S at 2.57 to 2.60 Å.", "n-type limit: 0.49 eV, counted from the conduction-band bottom into the gap. With the Fermi level there, Ag on Hg (−) costs nothing. This is with chemical potentials, counted from the elements at 0 K, of 0.00 eV for Ag, −0.01 eV for Hg, −0.54 eV for B and −0.47 eV for S, in equilibrium with elemental Ag, solid HgS from the Materials Project, solid AgBS₂ (structure by analogy) and solid B₂S₃ from our own calculations. The limit depends on how stable solid AgBS₂ and solid B₂S₃ really are, for which only a predicted structure was used.", "In that growth, with the Fermi level at the conduction-band bottom, the formation energies, in the order in which the acceptors would pin it, are −0.49 eV for Ag on Hg (−), −0.27 eV for the Ag vacancy (−), −0.35 eV for the Hg vacancy (2−), 0.66 eV for the S vacancy (2−), 1.07 eV for the B vacancy (3−), 1.84 eV for the S vacancy (3−, spin 1/2), 2.86 eV for Ag on S (4−, spin 1/2), 2.24 eV for B on S (3−), 0.94 eV for the S vacancy (−, spin 1/2), 2.04 eV for the B vacancy (2−, spin 1/2), 2.23 eV for Hg on S (2−), 1.17 eV for the Hg vacancy (−, spin 1/2), 2.43 eV for B on S (2−, spin 1/2), 1.23 eV for Ag on S (−), 2.66 eV for interstitial S (2−), 1.90 eV for Hg on S (−, spin 1/2), 2.19 eV for B on S (−) and 2.82 eV for interstitial S (−, spin 1/2). Where a defect costs more at a greater charge, by these energies it never takes that charge with the Fermi level in the gap. For a lower form of interstitial S (2−), Ag on S (3−), Ag on S (2−), Hg on S (4−) and Hg on S (3−) there is only a rough estimate from PBEsol, by which each would pin the Fermi level later. Ag on Hg (−) has 4 S at 2.48 to 2.60 Å, where Hg had 4 S at 2.52 to 2.63 Å.", "The BS₄ vacancy (6+), S on Ag (3+), S on Ag (2+), S on Hg (4+), S on Hg (3+), Hg on S (4+), Hg on S (3+), B on S (5+) and B on S (4+) are left out, since each doesn't hold that charge here, and takes electrons from the valence band or from distant atoms. Whether a defect holds a charge was tested only in PBEsol or r²SCAN, so a state that is left out might be held with the Fermi level between r²SCAN's band edge and HSE06's. A hole or an electron in a wide orbital that is made of a band's own states is taken to move with that band's edge from r²SCAN to HSE06. The formation energies above include that change, which is 0.23 eV for the S vacancy (+, spin 1/2), 0.43 eV for interstitial Ag (2+, spin 1/2), 0.85 eV for S on Hg (2+), 0.43 eV for S on Hg (+, spin 1/2), 0.43 eV for Ag on S (4+, spin 1/2), 0.23 eV for the S vacancy (3−, spin 1/2), 0.43 eV for the Hg vacancy (−, spin 1/2) and 0.43 eV for the B vacancy (2−, spin 1/2)."]}, "run_times": {"this_property": ["Our DFT code, r²SCAN single point (16 atoms, 36 k-points): 16 s on 4 vCPUs (Intel Xeon 6975P-C).", "Our DFT code, HSE06 single point with band energies (16 atoms, 54 k-points, bands at 2 k-points): 3.2 min on 16 vCPUs (AMD EPYC).", "Our DFT code, r²SCAN single point with band energies (16 atoms, 64 k-points, bands at 4 k-points): 21 s on 4 vCPUs (AMD EPYC).", "Our DFT code, r²SCAN DFPT Γ-point phonons, permittivity and Born charges with their ground state (16 atoms, 72 k-points, 294-point k-mesh for the density and further k-points of its own for the field's response): 2.9 min on 16 vCPUs (AMD EPYC).", "Our DFT code, r²SCAN DFPT Γ-point phonons with their ground state (16 atoms, 256 k-points): 3.3 min on 16 vCPUs (AMD EPYC).", "pydefect, finite-size charge corrections, 176 runs: 2 to 4 s each on 4 vCPUs, summing to 8.3 min.", "Its runs, timed or not, include those on the perfect crystal, and any on an element, but not those behind its hull of competing phases."]}}